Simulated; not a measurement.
{"formula": "SrNi4As2", "space_group": "R-3m", "property": "plasma frequency and Fermi velocity", "method": {"name": "r²SCAN", "program": "The DFT code and BoltzTraP2 26.3.1", "known_error": "In our tests on 28 metals, its plasma frequencies missed the measured ones by 13% in the median and were mostly too high, most of all in the magnets Fe and FeSn, at 1.7 and 2.6 times the measured."}, "notes": ["BoltzTraP2 interpolated the bands from 264 irreducible k-points. The sums over the Fermi surface are at 300 K, without spin–orbit coupling. The plasma frequency is Drude's, unscreened. All electrons are taken to have one mean free path λ, which isn't calculated. Correlations that make electrons heavier are left out."], "values": {"plasma_frequency_eV": 3.79, "rms_fermi_velocity_1e5_m_per_s": 3.86, "resistivity_times_mean_free_path_1e-16_ohm_m2": 14.3, "lowest_plasma_frequency_eV": 1.13, "highest_plasma_frequency_eV": 4.58, "resistivity_times_mean_free_path_along_best_axis_1e-16_ohm_m2": 10.1, "resistivity_times_mean_free_path_along_worst_axis_1e-16_ohm_m2": 96.7}, "structure": {"cell": {"a": 3.987, "c": 23.646}, "sites": [["Sr", "3a", 0, 0, 0], ["Ni", "6c", 0, 0, 0.1455], ["Ni", "6c", 0, 0, 0.4463], ["As", "6c", 0, 0, 0.2442]], "relaxed_in": "r²SCAN", "starting_structure": "a calculated one from the Alexandria database"}, "ground_state": {"method": "r²SCAN", "program": "dft", "energy_above_hull_meV_per_atom": 43, "magnetic_order": "none"}, "notes_on_the_results": {"notes": ["The plasma frequency is 4.58 eV in the ab plane and 1.13 along c, with a root mean square of 3.79. On their own k-mesh, these sums have 0.57 states per eV and atom at the Fermi level.", "The resistivity times λ is 10.1 × 10⁻¹⁶ Ω m² in the ab plane and 96.7 along c, with a harmonic mean of 14.3."]}, "run_times": {"this_property": ["r²SCAN single point with band energies (7 atoms, 400 k-points, bands at 80 k-points): 15 s on 4 vCPUs (AMD EPYC).", "r²SCAN single point with band energies, 2 runs (7 atoms, 400 k-points): 10 s (bands at 264 k-points) and 11 s (bands at 320 k-points) on 16 vCPUs (AMD EPYC).", "BoltzTraP2, band interpolation and Boltzmann transport, 2 runs (7 atoms, 5 bands): 3 s (264 irreducible k-points) and 5 s (80 irreducible k-points) on 4 vCPUs.", "Together these used 7.1 vCPU-minutes."]}}